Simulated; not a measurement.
{"formula": "K2Hg(CN)4", "space_group": "Fd-3m", "property": "cell", "units": {"volume": "Å³ per atom", "a": "Å"}, "notes": ["A calculated cell leaves out zero-point and thermal expansion, unless its method names them.", "The starting structure is a calculated one from the Materials Project, with 22 atoms in the primitive cell.", "A method without structure_from relaxed the crystal itself. Its time sums all of its runs on this crystal, with any search of magnetic orders. A method with structure_from starts from that ground state, whose runs its time leaves out, and so does one with relaxed_again_from, which then relaxes the crystal by its own method. Runs on elements and free atoms, which many crystals share, are mostly left out too. Machines differ, so like runs' times can differ severalfold. K-points are counted before symmetry."], "calculated": {"the local density approximation": [{"method": "LDA", "program": "our DFT code", "values": {"volume": 21.84, "a": 12.434}, "vCPU_hours": 0.074, "longest_run": "Our DFT code, LDA relaxation (22 atoms, 3×3×3 k-mesh, 6 steps): 11 s on 4 vCPUs (AMD EPYC)"}], "GGAs": [{"method": "AM05", "program": "VASP 6.6.1", "values": {"volume": 24.71, "a": 12.956}}, {"method": "BLYP", "program": "our DFT code", "values": {"volume": 26.08, "a": 13.191}, "vCPU_hours": 0.068, "longest_run": "Our DFT code, BLYP single point with band energies (22 atoms, 16 k-points, bands at 22 k-points): 12 s on 4 vCPUs (AMD EPYC)"}, {"method": "PBE", "program": "our DFT code", "values": {"volume": 25.02, "a": 13.01}, "vCPU_hours": 0.076, "longest_run": "Our DFT code, PBE single point with band energies (22 atoms, 16 k-points, bands at 22 k-points): 13 s on 4 vCPUs (AMD EPYC)"}, {"method": "PBEsol", "program": "our DFT code", "values": {"volume": 23.7, "a": 12.776}, "vCPU_hours": 0.071, "longest_run": "Our DFT code, PBEsol single point with band energies (22 atoms, 16 k-points, bands at 22 k-points): 11 s on 4 vCPUs (AMD EPYC)"}, {"method": "revPBE", "program": "our DFT code", "values": {"volume": 26.76, "a": 13.304}, "vCPU_hours": 0.073, "longest_run": "Our DFT code, revPBE single point with band energies (22 atoms, 16 k-points, bands at 22 k-points): 14 s on 4 vCPUs (AMD EPYC)"}, {"method": "RPBE", "program": "our DFT code", "values": {"volume": 26.93, "a": 13.333}, "vCPU_hours": 0.071, "longest_run": "Our DFT code, RPBE single point with band energies (22 atoms, 16 k-points, bands at 22 k-points): 13 s on 4 vCPUs (AMD EPYC)"}], "GGAs with dispersion forces": [{"method": "BEEF-vdW", "program": "VASP 6.6.1", "values": {"volume": 25.46, "a": 13.085}}, {"method": "optB86b-vdW", "program": "VASP 6.6.1", "values": {"volume": 23.7, "a": 12.777}}, {"method": "optB88-vdW", "program": "VASP 6.6.1", "values": {"volume": 23.64, "a": 12.765}}, {"method": "PBE+D3", "program": "our DFT code", "values": {"volume": 24.03, "a": 12.836}, "vCPU_hours": 0.069, "longest_run": "Our DFT code, PBE+D3 relaxation (22 atoms, 16 k-points, 6 steps): 13 s on 4 vCPUs (AMD EPYC)"}, {"method": "rev-vdW-DF2", "program": "VASP 6.6.1", "values": {"volume": 23.86, "a": 12.805}}, {"method": "revPBE+D3", "program": "our DFT code", "values": {"volume": 24.9, "a": 12.989}, "vCPU_hours": 0.066, "longest_run": "Our DFT code, revPBE+D3 single point with band energies (22 atoms, 16 k-points, bands at 22 k-points): 12 s on 4 vCPUs (AMD EPYC)"}, {"method": "rVV10", "program": "VASP 6.6.1", "values": {"volume": 23.68, "a": 12.773}}, {"method": "vdW-DF-cx", "program": "VASP 6.6.1", "values": {"volume": 24.13, "a": 12.853}}, {"method": "vdW-DF2", "program": "VASP 6.6.1", "values": {"volume": 24.96, "a": 12.999}}, {"method": "vdW-DF3-opt2", "program": "VASP 6.6.1", "values": {"volume": 23.5, "a": 12.741}}], "meta-GGAs": [{"method": "LAK", "program": "VASP 6.6.1", "values": {"volume": 23.55, "a": 12.749}}, {"method": "MS2", "program": "VASP 6.6.1", "values": {"volume": 24.2, "a": 12.866}}, {"method": "revTPSS", "program": "VASP 6.6.1", "values": {"volume": 25.1, "a": 13.023}}, {"method": "r²SCAN", "program": "our DFT code", "values": {"volume": 23.95, "a": 12.821}, "vCPU_hours": 0.14, "longest_run": "Our DFT code, r²SCAN single point with band energies (22 atoms, 16 k-points, bands at 22 k-points): 16 s on 16 vCPUs (Intel Xeon)"}, {"method": "r²SCAN", "program": "VASP 6.6.1", "values": {"volume": 23.97, "a": 12.824}}, {"method": "r²SCAN+D3", "program": "our DFT code", "values": {"volume": 23.51, "a": 12.742}, "vCPU_hours": 0.1, "longest_run": "Our DFT code, r²SCAN+D3 relaxation (22 atoms, 16 k-points, 5 steps): 13 s on 4 vCPUs (AMD EPYC)"}, {"method": "r²SCAN+D4", "program": "our DFT code", "values": {"volume": 23.69, "a": 12.775}, "vCPU_hours": 0.1, "longest_run": "Our DFT code, r²SCAN+D4 relaxation (22 atoms, 16 k-points, 5 steps): 13 s on 4 vCPUs (AMD EPYC)"}, {"method": "r²SCAN+rVV10", "program": "our DFT code", "values": {"volume": 23.35, "a": 12.714}, "vCPU_hours": 0.14, "longest_run": "Our DFT code, r²SCAN+rVV10 relaxation (22 atoms, 16 k-points, 6 steps): 14 s on 4 vCPUs (AMD EPYC)"}, {"method": "SCAN", "program": "VASP 6.6.1", "values": {"volume": 23.49, "a": 12.739}}], "hybrid functionals": [{"method": "B3LYP", "program": "our DFT code", "values": {"volume": 25.29, "a": 13.055}, "vCPU_hours": 0.28, "longest_run": "Our DFT code, B3LYP relaxation (22 atoms, 2×2×2 k-mesh, 6 steps): 28 s on 16 vCPUs (AMD EPYC)"}, {"method": "HSE06", "program": "our DFT code", "values": {"volume": 24.51, "a": 12.921}, "vCPU_hours": 0.35, "longest_run": "Our DFT code, HSE06 relaxation (22 atoms, 2×2×2 k-mesh, 5 steps): 45 s on 16 vCPUs (Intel Xeon)"}, {"method": "HSE06+D3", "program": "our DFT code", "values": {"volume": 23.43, "a": 12.727}, "vCPU_hours": 0.29, "longest_run": "Our DFT code, HSE06+D3 relaxation (22 atoms, 2×2×2 k-mesh, 4 steps): 17 s on 16 vCPUs (AMD EPYC)"}, {"method": "HSEsol", "program": "our DFT code", "values": {"volume": 23.66, "a": 12.77}, "vCPU_hours": 0.6, "longest_run": "Our DFT code, HSEsol relaxation (22 atoms, 2×2×2 k-mesh, 3 steps): 87 s on 16 vCPUs (Intel Xeon)"}, {"method": "PBE0", "program": "our DFT code", "values": {"volume": 24.54, "a": 12.926}, "vCPU_hours": 0.27, "longest_run": "Our DFT code, PBE0 relaxation (22 atoms, 2×2×2 k-mesh, 5 steps): 27 s on 16 vCPUs (AMD EPYC)"}, {"method": "r²SCAN0", "program": "our DFT code", "values": {"volume": 23.84, "a": 12.802}, "vCPU_hours": 0.28, "longest_run": "Our DFT code, r²SCAN0 relaxation (22 atoms, 2×2×2 k-mesh, 5 steps): 32 s on 16 vCPUs (AMD EPYC)"}, {"method": "r²SCANh", "program": "our DFT code", "values": {"volume": 23.93, "a": 12.817}, "vCPU_hours": 0.36, "longest_run": "Our DFT code, r²SCANh relaxation (22 atoms, 2×2×2 k-mesh, 5 steps): 51 s on 16 vCPUs (Intel Xeon)"}]}, "without_a_value": [{"methods": ["OFR2 in VASP"], "why": "Our set-up doesn't run it."}]}